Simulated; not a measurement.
{"property": "cleavage", "host": "PdGe", "host_structure": "MnP-type", "plane": "(0 0 1)", "series": ["The cleavage of MnP-type PdGe", "The cleavage of MnP-type crystals on (0 0 1)"], "definition": "The work of separation is the energy to part the crystal at a cut, per unit area, and so is the sum of the two new faces' energies. The rigid one moves the two sides apart with no atom relaxed, and the traction is its slope with the opening. The cut is the one with the lowest relaxed work that was found in the plane's own cell, and the lowest work also counts any wider cell that was searched. Griffith's toughness is the stress intensity at which a sharp mode-I crack on this plane releases the lowest work, by anisotropic elasticity in plane strain. It is given as a range over the directions of the crack's front. It leaves out lattice trapping and plastic flow, so a ductile metal's real toughness is far higher. The z axis is the plane's normal, so a slab's upper face is (0 0 1).", "method": "r²SCAN in VASP 6.6.1 (a patched build), on 24 atoms that are 18.8 Å thick, in a cell of 3.57 × 5.77 Å, with about 12.5 Å of vacuum once they're apart. The learned potential PET-MAD ranked 6 cuts of the plane's own cell, and searched the lowest for other forms, in 104 relaxations from shakes and bursts of heat. It searched 3 doubled cells likewise, for reconstructions and stepped cuts, in 1034 more. r²SCAN then relaxed the starts that are listed, and every value and structure here is DFT's. No atom was added or removed, and a reconstruction of a longer period would be missed. Proposed forms in which a layer peels off were left out, since in a metastable crystal they begin another phase. So were clean faces on which the search's heat or hard shakes had put an atom on another element's site, or sunk one metal below another, which takes diffusion. The slab's middle, with 6 of its atoms, was held as in the crystal. The rest was relaxed on 24 k-points, and the energy is on 72 k-points, with Methfessel–Paxton smearing of 0.2 eV and, where its faces differ, a dipole correction. A relaxation had that only if the slab has a gap and its two vacuum levels differ by over 1 eV. The closed cell has the same points in the plane, and its cut was opened by lengthening its third vector, with fewer points along that as it opens, which can move the curve's tail by up to 3% of the work. All values are from plane waves to 600 eV and the PAW datasets Pd_sv_GW and Ge_d_GW. Stresses were corrected for the basis's Pulay stress. Moments, parallel on each face, were tried on any d elements among the atoms that lose bonds. A magnetic state is given if it's over 4 meV lower, so where moments are just setting in, a traction can be too high by a few per cent of the peak. PBEsol, RPBE and r²SCAN+rVV10 repeated the key energies, and the traction at r²SCAN's peak, as single points on its structures, strained to their own lattices, but for r²SCAN+rVV10, which is on r²SCAN's. The other functionals had the starting moments of r²SCAN's magnetic states, and tried no others. Bader's charges are from critic2. Neighbours are listed out to 3.04 Å, or to 1.22 times the nearest one's distance if that is more, and gaps are those on the k-mesh. There is no spin–orbit coupling, zero-point motion or temperature.", "known_errors": "The main method missed its check against published measurements, most of them taken from abstracts or at second hand: Griffith's toughness was off by 64% (1.3 MPa√m) at the median of 12 measured planes of metallic crystals, and too low in 9, as plastic flow adds to the real one, and the order was right in 60% of the pairs whose measurements differ by over 30%. The plane of lowest toughness was one that is seen to cleave most readily in 36 of 47 crystals. In a sample of planes, a finer k-mesh or a thicker slab moved the work by under 1%, but by 3% where a face reconstructs deeply. Single points in a second code, our DFT code, on the same structures gave most works within 2%, and all within about 4%. With dispersion a slab still attracts its images: twice the vacuum raised such functionals' works by up to 0.013 J/m², which is 3% of a layered crystal's. A harder search of the wider cells was then added wherever a wider form competes, except in metallic elements, but such a plane may have a still lower one. The traction is that of the cut of the lowest rigid work, and on the learned potential another cut's peak is over 10% lower in 4% of planes.", "doubts": ["Some of these results are doubtful; see the notes after them."], "rigid_work_of_separation_J_per_m2": {"r2SCAN": 2.88, "PBEsol": 3.06, "RPBE": 2.12, "r2SCAN+rVV10": 3.44}, "relaxed_work_of_separation_J_per_m2": {"r2SCAN": 2.71, "PBEsol": 2.92, "RPBE": 1.997, "r2SCAN+rVV10": 3.25}, "relaxed_work_of_separation_in_a_wider_cell_J_per_m2": {"r2SCAN": 2.32, "PBEsol": 2.61, "RPBE": 1.68, "r2SCAN+rVV10": 2.89}, "agreement_on_the_lowest_work": "The methods span 1.21 J/m², or 51% of their mean size.", "peak_traction_GPa": {"r2SCAN": 18.7, "PBEsol": 20.1, "RPBE": 15.0, "r2SCAN+rVV10": 20.3}, "agreement_on_the_traction": "The methods span 5.3 GPa, or 29% of their mean size.", "opening_at_the_peak_r2SCAN_ang": 0.6, "Griffith_toughness_r2SCAN_MPa_sqrt_m": [0.58, 0.65], "stiffness_along_the_normal_r2SCAN_GPa": 199, "cut": {"bonds_broken_in_the_cell": "2 Pd–Ge of 2.49 Å, 2 Pd–Ge of 2.65 Å, 2 Ge–Ge of 2.95 Å, 2 Pd–Pd of 2.99 Å", "outermost_atoms": "1 Ge on both faces", "gap_between_its_atomic_planes_ang": 0.98, "bonds_broken_per_nm2": 38.9, "rigid_work_per_broken_bond_r2SCAN_eV": 0.46}, "perfect_crystal_r2SCAN": {"space_group": "Pnma (62)", "conventional_cell_to_which_the_indices_refer": {"a_ang": 5.767, "b_ang": 3.569, "c_ang": 6.276}, "atoms": [{"element": "Ge", "neighbours_ang": "1 Pd at 2.494, 2 Pd at 2.543, 2 Pd at 2.628, 1 Pd at 2.646, 2 Ge at 2.953", "bader_charge_e": 0.39}, {"element": "Pd", "neighbours_ang": "1 Ge at 2.494, 2 Ge at 2.543, 2 Ge at 2.628, 1 Ge at 2.646, 2 Pd at 2.977, 2 Pd at 2.990", "bader_charge_e": -0.39}]}, "rigid_opening_r2SCAN": {"columns": ["opening_ang", "energy_J_per_m2", "traction_GPa"], "rows": ["0 | 0.0 | 0.14", "0.15 | 0.088 | 10.3", "0.3 | 0.291 | 15.9", "0.45 | 0.552 | 18.3", "0.6 | 0.834 | 18.7", "0.8 | 1.2 | 17.4", "1.05 | 1.605 | 14.7", "1.4 | 2.052 | 10.5", "1.9 | 2.438 | 5.96", "2.6 | 2.708 | 2.23", "3.6 | 2.835 | 0.57", "apart | 2.881 | –"]}, "starts_on_the_coarser_mesh_r2SCAN": [{"start": "the rigid cut", "work_J_per_m2": 2.71, "ended": "as the one given"}, {"start": "the rigid cut", "cut": {"bonds_broken_in_the_cell": "4 Pd–Ge of 2.54 Å, 4 Pd–Ge of 2.63 Å, 2 Ge–Ge of 2.95 Å, 2 Pd–Pd of 2.99 Å", "outermost_atoms": "1 Ge on both faces", "shape": "the sides interlock by 0.98 Å"}, "work_J_per_m2": 4.54}, {"start": "the rigid cut", "cut": {"bonds_broken_in_the_cell": "4 Pd–Ge of 2.54 Å, 2 Pd–Ge of 2.65 Å, 2 Pd–Pd of 2.98 Å", "outermost_atoms": "1 Pd on both faces", "gap_between_its_atomic_planes_ang": 0.74}, "work_J_per_m2": 3.09}, {"start": "the potential's lowest", "work_J_per_m2": 2.71}, {"start": "a shake of the best", "work_J_per_m2": 2.71}, {"start": "the potential's lowest", "cells": 2, "work_J_per_m2": 2.32, "ended": "as the one given"}, {"start": "the potential's lowest", "cells": 2, "work_J_per_m2": 2.64}], "relaxed_slab_r2SCAN": {"work_function_eV": 4.61, "outermost_atoms_of_either_face": [{"element": "Ge", "depth_ang": 0.0, "moved_outwards_ang": -0.03, "moved_sideways_ang": 0.03, "neighbours_ang": "2 Pd at 2.528, 2 Pd at 2.582", "bader_charge_e": 0.34}, {"element": "Pd", "depth_ang": 0.81, "moved_outwards_ang": -0.13, "moved_sideways_ang": 0.08, "neighbours_ang": "2 Ge at 2.483, 1 Ge at 2.520, 2 Ge at 2.582, 1 Pd at 2.840", "bader_charge_e": -0.4}, {"element": "Pd", "depth_ang": 1.42, "moved_outwards_ang": 0.0, "moved_sideways_ang": 0.03, "neighbours_ang": "1 Ge at 2.464, 2 Ge at 2.528, 2 Ge at 2.582, 1 Pd at 2.840, 2 Pd at 3.006", "bader_charge_e": -0.42}, {"element": "Ge", "depth_ang": 2.02, "moved_outwards_ang": 0.1, "moved_sideways_ang": 0.06, "neighbours_ang": "2 Pd at 2.483, 1 Pd at 2.526, 2 Pd at 2.582, 1 Pd at 2.749", "bader_charge_e": 0.37}], "structure": {"cell_ang": [[3.569, 0.0, 0.0], [0.0, 5.767, 0.0], [0.0, 0.0, 30.3]], "atoms_ang": ["Ge -2.677 1.784 6.281", "Pd -0.892 0.103 7.091", "Pd -0.892 2.876 7.700", "Ge -2.677 4.641 8.304", "Ge -0.892 1.098 9.406", "Pd -2.677 2.883 10.118", "Pd -2.677 5.749 10.820", "Ge -0.892 3.969 11.538", "Ge -2.677 1.807 12.525", "Pd -0.892 0.020 13.235", "Pd -0.892 2.903 13.974", "Ge -2.677 4.698 14.682", "Ge -0.892 1.069 15.664", "Pd -2.677 2.864 16.373", "Pd -2.677 5.747 17.112", "Ge -0.892 3.960 17.822", "Ge -2.677 1.798 18.809", "Pd -0.892 0.018 19.527", "Pd -0.892 2.884 20.228", "Ge -2.677 4.669 20.941", "Ge -0.892 1.126 22.042", "Pd -2.677 2.891 22.647", "Pd -2.677 5.665 23.255", "Ge -0.892 3.983 24.065"]}}, "slab_in_the_wider_cell_r2SCAN": {"cell": "5.77 × 7.14 Å", "sort": "a reconstruction of the same cut", "work_function_eV": 4.63, "outermost_atoms_of_either_face": [{"element": "Ge", "depth_ang": 0.0, "neighbours_ang": "2 Pd at 2.527, 1 Ge at 2.682, 2 Pd at 2.704", "bader_charge_e": 0.27}, {"element": "Ge", "depth_ang": 0.11, "neighbours_ang": "2 Pd at 2.516, 2 Pd at 2.526, 1 Ge at 2.912", "bader_charge_e": 0.38}, {"element": "Pd", "depth_ang": 0.93, "neighbours_ang": "1 Ge at 2.427, 1 Ge at 2.490, 2 Ge at 2.523, 1 Ge at 2.618, 1 Pd at 2.865, 1 Pd at 2.923", "bader_charge_e": -0.42}, {"element": "Pd", "depth_ang": 1.38, "neighbours_ang": "1 Ge at 2.474, 1 Ge at 2.493, 2 Ge at 2.525, 1 Ge at 2.707, 2 Pd at 2.865, 1 Pd at 2.898", "bader_charge_e": -0.38}, {"element": "Pd", "depth_ang": 1.4, "neighbours_ang": "1 Ge at 2.471, 1 Ge at 2.504, 2 Ge at 2.531, 1 Ge at 2.701, 2 Pd at 2.864, 1 Pd at 2.879", "bader_charge_e": -0.38}], "structure": {"cell_ang": [[0.0, 5.767, 0.0], [-7.138, 0.0, 0.0], [0.0, 0.0, 30.3]], "atoms_ang": ["Ge -2.673 1.890 6.234", "Pd -1.207 0.053 7.162", "Pd -0.527 2.800 7.609", "Ge -2.666 4.015 7.870", "Ge -0.904 1.106 9.398", "Pd -2.696 2.883 10.106", "Pd -2.660 5.776 10.853", "Ge -0.915 3.971 11.506", "Ge -2.677 1.809 12.535", "Pd -0.892 0.019 13.235", "Pd -0.892 2.903 13.974", "Ge -2.677 4.698 14.682", "Ge -0.892 1.069 15.664", "Pd -2.677 2.863 16.373", "Pd -2.677 5.747 17.112", "Ge -0.892 3.957 17.811", "Ge -2.655 1.795 18.841", "Pd -0.909 -0.009 19.494", "Pd -0.873 2.884 20.240", "Ge -2.665 4.660 20.948", "Ge -0.903 1.751 22.476", "Pd -3.042 2.966 22.737", "Pd -2.363 5.713 23.185", "Ge -0.896 3.876 24.112", "Ge 0.906 1.153 6.345", "Pd 3.008 0.047 7.166", "Pd 2.338 2.792 7.633", "Ge 0.899 4.766 8.304", "Ge 2.682 1.069 9.417", "Pd 0.904 2.853 10.129", "Pd 0.862 5.732 10.821", "Ge 2.688 3.997 11.506", "Ge 0.893 1.813 12.510", "Pd 2.677 0.019 13.235", "Pd 2.677 2.903 13.974", "Ge 0.892 4.698 14.682", "Ge 2.677 1.069 15.664", "Pd 0.892 2.863 16.373", "Pd 0.892 5.747 17.112", "Ge 2.676 3.954 17.836", "Ge 0.881 1.769 18.840", "Pd 2.707 0.035 19.526", "Pd 2.665 2.913 20.217", "Ge 0.887 4.698 20.930", "Ge 2.670 1.000 22.042", "Pd 1.231 2.974 22.713", "Pd 0.561 5.719 23.180", "Ge 2.663 4.614 24.001"]}}, "notes_on_the_results": {"doubts": ["Atoms over 2 Å below the wider slab's faces moved by up to 0.9 Å, which in a metastable crystal may begin another phase. Part of the gain would then be the crystal's, and grow with the slab's thickness."]}, "run_times": ["r²SCAN relaxation of the crystal, in VASP (8 atoms): 919 s on 32 vCPUs (AMD EPYC).", "a search of cuts and their faces on the learned potential PET-MAD, 2 runs (24 atoms): 221 to 234 s each on 16 vCPUs (Intel Xeon).", "r²SCAN relaxation of a slab, in VASP, 9 runs (24 to 48 atoms): 950 to 9,367 s each on 32 vCPUs (AMD EPYC, Intel Xeon).", "r²SCAN trial of moments, in VASP, 3 runs (24 to 48 atoms): 964 to 5,194 s each on 32 vCPUs (AMD EPYC, Intel Xeon).", "r²SCAN relaxation of a slab, from a shake, in VASP (24 atoms): 1,643 s on 32 vCPUs (Intel Xeon).", "r²SCAN single point of a slab, in VASP, 7 runs (24 to 48 atoms): 265 to 4,137 s each on 32 vCPUs (AMD EPYC, Intel Xeon).", "r²SCAN single point of the closed cell, in VASP (24 atoms): 675 s on 32 vCPUs (AMD EPYC).", "r²SCAN single point of a partly opened cut, in VASP, 10 runs (24 atoms): 318 to 975 s each on 32 vCPUs (AMD EPYC, Intel Xeon).", "PBEsol relaxation of the crystal, in VASP (8 atoms): 363 s on 32 vCPUs (AMD EPYC).", "PBEsol single point of the closed cell, in VASP (24 atoms): 299 s on 32 vCPUs (Intel Xeon).", "PBEsol single point of a slab, in VASP, 4 runs (24 to 48 atoms): 513 to 5,438 s each on 32 vCPUs (AMD EPYC, Intel Xeon).", "PBEsol single point of a partly opened cut, in VASP (24 atoms): 640 s on 32 vCPUs (AMD EPYC).", "RPBE relaxation of the crystal, in VASP (8 atoms): 398 s on 32 vCPUs (AMD EPYC).", "RPBE single point of the closed cell, in VASP (24 atoms): 359 s on 32 vCPUs (Intel Xeon).", "RPBE single point of a slab, in VASP, 4 runs (24 to 48 atoms): 733 to 3,598 s each on 32 vCPUs (AMD EPYC, Intel Xeon).", "RPBE single point of a partly opened cut, in VASP (24 atoms): 512 s on 32 vCPUs (Intel Xeon).", "r²SCAN+rVV10 single point of the closed cell, in VASP (24 atoms): 753 s on 32 vCPUs (AMD EPYC).", "r²SCAN+rVV10 single point of a slab, in VASP, 4 runs (24 to 48 atoms): 838 to 4,558 s each on 32 vCPUs (AMD EPYC, Intel Xeon).", "r²SCAN+rVV10 single point of a partly opened cut, in VASP (24 atoms): 1,068 s on 32 vCPUs (AMD EPYC).", "a search of faces in a wider cell on the learned potential PET-MAD, 6 runs (48 atoms): 416 to 1,715 s each on 16 vCPUs (AMD EPYC, Intel Xeon).", "r²SCAN phonons and stiffness of the unstrained crystal, in VASP (32 atoms): 11,900 s on 32 vCPUs (AMD EPYC)."]}